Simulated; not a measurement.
{"formula": "RhIrAsO6", "space_group": "P-31c", "property": "Bader charges", "method": {"name": "r²SCAN, with Bader's analysis of the density", "program": "our DFT code", "known_error": "In our tests on over 100 crystals, our DFT code's and VASP's mean charges of an element differed by 0.01 e in the median, and by about 0.3 e at most, in perchlorates, where our DFT code's match a calculation with all the electrons."}, "notes": ["A Bader charge is not an oxidation state: in a salt it's usually smaller, and in an alloy it also counts how the atoms share the space.", "Our own script averages the atoms' charges, and gives any maximum of the density on a bond between two like atoms of a non-metal or metalloid to those atoms.", "Electrons between the atoms, as in an electride, count as an atom's unless the density has a maximum there.", "The values leave out spin–orbit coupling.", "The remaining notes are on the crystal's structure and ground state.", "Without a U, r²SCAN can turn an insulating oxide or halide with moments into a metal.", "The magnetic orders were compared without spin–orbit coupling, which is strong on Ir, and can change which is lowest.", "r²SCAN can give a metal moments that are too large, or that the real one lacks, and can choose the wrong order."], "values": {"mean_charges_e": {"Rh": 1.51, "Ir": 1.83, "As": 2.77, "O": -1.02}, "mean_basin_volumes_Å3": {"Rh": 12.1, "Ir": 11.8, "As": 6.1, "O": 10.2}}, "structure": {"cell": {"a": 4.987, "c": 8.445}, "sites": [["Rh", "2b", 0, 0, 0], ["Ir", "2c", "1/3", "2/3", 0.25], ["As", "2d", "2/3", "1/3", 0.25], ["O", "12i", 0.0189, 0.3599, 0.6294]], "relaxed_in": "r²SCAN", "starting_structure": "a calculated one from the Alexandria database"}, "ground_state": {"method": "r²SCAN", "program": "our DFT code", "energy_above_hull_meV_per_atom": 81, "magnetic_order": "ferromagnetic"}, "notes_on_the_results": {"notes": ["The remaining notes are on the crystal's structure and ground state.", "Spin–orbit coupling takes the ground state's density of states at the Fermi level from 0.35 to 0.47 per eV per atom.", "Spin–orbit coupling takes the ground state's largest spin moment from 0.35 to 0.17 μB."]}, "run_times": {"this_property": ["Our DFT code, r²SCAN single point with Bader charges (18 atoms, 600 k-points, spin-polarised): 27 s on 16 vCPUs (AMD EPYC)."]}}